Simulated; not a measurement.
{"formula": "Li4FePo3O12", "space_group": "P2", "property": "orbital make-up of the electronic states", "method": {"name": "r²SCAN, with Löwdin's projections of the states", "program": "our DFT code", "known_error": "In our tests on 61 crystals, our DFT code and VASP agreed within 0.05 eV on a centre and 1 point on a share nine times in ten, but another choice of orbitals often changes a share by 10 to 60% of itself, and typically moves a centre by 0.1 eV, or by 0.3 for an early metal's d and 0.7 for a metal's p."}, "notes": ["Our DFT code projects the states on free atoms' orbitals, made orthogonal by Löwdin's method, and our own script averages over energy, so counts and shares are approximate.", "A shell's centre is the mean energy of the middle 80% of its filled states, over all its element's atoms, and its marks are the means around their 10% and 90% points. Its count includes its share of the bonds, so a formally empty shell has one too.", "What a shell has below the lowest energy that is counted, as in the 2s bands of N, O and F, is left out, so its count can be short.", "Energies are from the valence-band top, and states are counted down to −12 eV. A shell may have gaps between its marks, so its centre is a mean and needn't be a level. Weight in a distant band can pull a mark far out, and the centre too.", "The shares of the highest filled and the lowest empty state are means over any states that are degenerate with them. Those within 0.3 eV can differ, since a flatter band nearby can outweigh that state.", "The rest of the states lies in shells that aren't named, such as most elements' outer s, or in no orbital, as between the atoms. Most metals' empty p shells aren't projected on, so their neighbours' counts and shares take in part of that weight.", "These states are calculated without spin–orbit coupling, which would split Po 6p.", "The remaining notes are on the crystal's structure and ground state.", "Nearly all the compounds of Po from which the hull is built are copies of like elements' compounds, so a missing competing phase is likelier than usual.", "The ground state leaves out spin–orbit coupling, which may narrow or close its gap.", "Without spin–orbit coupling, the gap in r²SCAN of a compound of Pb, Bi or Po can be far wider than the real one, as it is in PbTe and Bi₂Te₃.", "r²SCAN can choose the wrong magnetic order, or give one to a crystal that really has none."], "caution": "The crystal's structure or ground state is in some doubt; see the notes after the results.", "values": {"filled_shells": {"Fe 3d": {"electrons_per_atom": 5.7, "centre_eV": -4.17, "lower_mark_eV": -6.0, "upper_mark_eV": -1.0}, "Po 6p": {"electrons_per_atom": 1.4, "centre_eV": -5.39, "lower_mark_eV": -6.3, "upper_mark_eV": -3.5}, "O 2p": {"electrons_per_atom": 5.0, "centre_eV": -2.86, "lower_mark_eV": -5.7, "upper_mark_eV": -1.2}}, "shares_within_0.3_eV_of_the_valence_band_top_percent": {"O 2p": 70, "Fe 3d": 16, "Po 6p": 1, "the rest": 12}, "shares_within_0.3_eV_of_the_conduction_band_bottom_percent": {"O 2p": 74, "Fe 3d": 2, "Po 6p": 1, "the rest": 23}, "shares_of_the_highest_filled_state_percent": {"O 2p": 73, "Fe 3d": 10, "Po 6p": 1, "the rest": 16}, "shares_of_the_lowest_empty_state_percent": {"O 2p": 74, "Fe 3d": 1, "Po 6p": 1, "the rest": 24}}, "structure": {"cell": {"a": 5.035, "b": 8.867, "c": 5.319, "beta": 92.14}, "sites": [["Li", "1a", 0, 0, 0], ["Li", "1b", 0, 0.4106, 0.5], ["Li", "1c", 0.5, 0.8484, 0], ["Li", "1d", 0.5, 0.5273, 0.5], ["Fe", "1a", 0, 0.606, 0], ["Po", "1b", 0, 0.7802, 0.5], ["Po", "1c", 0.5, 0.3163, 0], ["Po", "1d", 0.5, 0.1005, 0.5], ["O", "2e", 0.2033, 0.7836, 0.1818], ["O", "2e", 0.2067, 0.6135, 0.6854], ["O", "2e", 0.2405, 0.9426, 0.6795], ["O", "2e", 0.2533, 0.4631, 0.164], ["O", "2e", 0.2844, 0.2849, 0.6663], ["O", "2e", 0.2813, 0.1357, 0.1572]], "relaxed_in": "r²SCAN", "starting_structure": "a guess, made by putting other elements into another crystal's structure, with its cell estimated from like compounds, by learned potentials and a fit to DFT's volumes"}, "ground_state": {"method": "r²SCAN", "program": "our DFT code", "energy_above_hull_meV_per_atom": 122, "magnetic_order": "antiferromagnetic"}, "notes_on_the_results": {"notes": ["The remaining notes are on the crystal's structure and ground state.", "Another structure of this formula, one built by analogy with a form of Li₄FeTe₃O₁₂, in space group P1, lies 13 meV per atom below the crystal.", "A further run with spin–orbit coupling ended with markedly other moments than the ground state's, which may or may not be the coupling's doing."]}, "run_times": {"this_property": ["Our DFT code, r²SCAN single point with density of states (40 atoms, 5×5×5 k-mesh, 9×9×9 k-mesh for the density of states, spin-polarised): 8.2 min on 16 vCPUs (Intel Xeon)."]}}